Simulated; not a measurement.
{"formula": "InGaP2", "space_group": "I-42d", "property": "point defect", "of": {"defect": "O on P's site"}, "method": {"name": "r²SCAN supercell at one k-point, searched from several starting structures in PBEsol, corrected for its size, and set against HSE06's band edges", "program": "VASP 6.6.1, with our DFT code for the band edges and the permittivity, and pydefect 0.10.1 for the correction", "known_error": "Twenty donors' levels were 0.15 eV from measured ones on average, but the seven deeper than 0.1 eV were 0.4 off and the worst 1.4; formation energies were 0.5 eV off for Schottky and Frenkel pairs, nearly all in halides, and a like calculation of neutral oxygen vacancies was 0.8 eV off."}, "notes": ["Charges from +1 to −3 were calculated, in a supercell of 48 atoms whose images lie 10.6 Å apart. There, at one mean-value k-point, away from Γ, VASP relaxed 18 defect structures with PBEsol, and then, with r²SCAN, the best at each charge that the defect held. A relaxation stops, often at its first step in the second functional, once it is predicted to gain under 4 meV more in the first or 8 meV in the second, and that gain is counted. One that runs out of steps may have up to 50 meV left. The size correction (after Kumagai and Oba) uses a static permittivity of 12.1 to 12.2 by axis.", "O₂ is taken as no richer than at 1000 K and 1 bar, and all else is at 0 K.", "Only the nearest neighbours are listed, so longer bonds may be left out.", "The remaining notes are on the crystal's structure and ground state.", "The gap in r²SCAN is typically 20 to 30% too narrow, by our tests."], "caution": "Some of these results are doubtful; see the notes after them.", "values": {"host_band_gap_eV": 1.97, "stable_charges": [1, -1], "further_charges_may_be_stable": true, "transition_levels": [{"charges": "+1/-1", "above_valence_band_eV": 1.13, "below_conduction_band_eV": 0.84}], "formation_energy_with_fermi_level_at_valence_band_top_eV": {"+1": 0.9, "0": 2.02, "-1": 3.15, "-2": 5.64}, "formation_energy_with_fermi_level_in_mid_gap_eV": 1.88, "growth_for_these_energies": {"favours_the_defect": "most", "chemical_potentials_from_elements_at_0_K_eV": {"O": -3.28, "P": -0.76}, "in_equilibrium_with": ["the phases into which the crystal would decompose, in its place", "elemental In", "solid InP from the Materials Project", "solid Ga₂O₃ from the Materials Project"]}, "capture_of_a_carrier": {"charge_before": -1, "captures": "hole", "zero_phonon_line_eV": 1.12, "relaxation_energy_eV": 0.34, "mean_phonon_energy_meV": 22, "huang_rhys_factor": 15.1, "classical_barrier_to_nonradiative_capture_eV": 0.46, "emission_peak_if_radiative_eV": 0.79, "emission_width_at_300_K_eV": 0.32}}, "structure": {"cell": {"a": 5.69, "c": 11.279}, "sites": [["In", "4a", 0, 0, 0], ["Ga", "4b", 0, 0, 0.5], ["P", "8d", 0.2771, 0.25, 0.125]], "relaxed_in": "r²SCAN", "starting_structure": "a calculated one from the Alexandria database"}, "ground_state": {"method": "r²SCAN", "program": "our DFT code", "energy_above_hull_meV_per_atom": 12, "magnetic_order": "none"}, "notes_on_the_results": {"notes": ["Aligned by the mean electrostatic potential, HSE06's valence-band top lies 0.25 eV below r²SCAN's, and its conduction-band bottom 0.13 eV above r²SCAN's, whose gap is 1.59 eV with the supercell's settings. Unless it is said below, a deep level stays put while those edges move, so its depth changes by that edge's shift.", "The level (+1/−1) takes more than one electron at once, but there the charge 0 lies 0.00 eV higher, so near that a negative U isn't shown.", "At a charge of +1, it has 2 Ga at 2.11 Å and 2 In at 2.42 Å, where P had 2 Ga at 2.37 Å and 2 In at 2.55 Å. At a charge of −1, it has 2 Ga at 1.94 Å and 2 In at 2.47 to 2.65 Å, where P had 2 Ga at 2.37 Å and 2 In at 2.55 Å, and lies 0.6 Å off the site.", "These energies put the crystal 12 meV per atom above its competing phases of other formulas, which is within the functional's error, so it is taken as level with them, which narrows the chemical potentials' range or fixes them.", "At a charge of −1 the defect can capture a hole from the valence-band top, which frees 1.12 eV. The atoms then move, by 5.6 amu^½ Å in mass-weighted distance, and give 0.34 eV to phonons, so the emission peaks at 0.79 eV. Of that relaxation, 0.04 eV is the correction for the cell's size, mostly for the ions' polarisation beyond it. The motion and its forces are only those within the cell. By the forces that set off that motion, the phonons' mean energy is 22 meV, and so the Huang–Rhys factor is 15. That makes the band 0.20 eV wide at half its height in the cold, and 0.32 eV at 300 K. The two states' parabolas cross 0.46 eV up, which is the classical barrier to capture without light. Any error in HSE06's gap passes into these energies. This capture is at the level (0/−1), 1.12 eV above the valence-band top and 0.84 eV below the conduction-band bottom. That isn't among the levels above, since the state at a charge of 0 misses being stable by 0.00 eV where it comes nearest. In that state, with one unpaired electron and 38% of the atoms' spin on two In and one O, it has 2 Ga at 2.06 Å and 2 In at 2.38 to 2.41 Å, where P had 2 Ga at 2.37 Å and 2 In at 2.55 Å. Stiff modes rule the phonons' mean energy, so the Huang–Rhys factor is a lower bound. In our tests in GaN, this method's emission peaks were 0.15 to 0.9 eV too low.", "With the Fermi level at the valence-band top, the formation energy is 8.22 eV at a charge of −3. By these runs that charge is never stable, and in a larger cell the defect may not keep it.", "The remaining notes are on the crystal's structure and ground state.", "Learned potentials relaxed some other structures of this formula and put them higher, and DFT didn't calculate them, so one may still be lower."]}, "run_times": {"this_property": ["Our DFT code, r²SCAN single point (8 atoms, 75 k-points): 7 s on 4 vCPUs (AMD EPYC).", "Our DFT code, HSE06 single point with band energies (8 atoms, 75 k-points, bands at 3 k-points): 41 s on 16 vCPUs (Intel Xeon).", "Our DFT code, r²SCAN single point with band energies (8 atoms, 5×5×5 k-mesh, bands at 4 k-points): 5 s on 4 vCPUs (AMD EPYC).", "Our DFT code, r²SCAN DFPT Γ-point phonons, permittivity and Born charges with their ground state (8 atoms, 75 k-points, 8×8×8 k-mesh for the density and further k-points of its own for the field's response): 34 s on 16 vCPUs (AMD EPYC).", "pydefect, finite-size charge corrections, 20 runs: 2 s each on 4 vCPUs (Intel Xeon), summing to 40 s.", "Its runs, timed or not, include those on the perfect crystal, and any on an element, but not those behind its hull of competing phases."]}}